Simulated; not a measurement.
{"film": "amorphous Ga–Zn oxide (Ga:Zn = 5:1)", "defect": "one added F", "series": "Added F atoms in amorphous Ga–Zn oxide (Ga:Zn = 5:1), from site to site", "method": "Plane-wave PAW DFT in our DFT code, at the one k-point (¼, ¼, ¼) and at the film's own fixed lattice. r²SCAN found the structures, with the middle of a smooth cutoff at 330 eV in the searches and then at 540 eV. HSE06, DD-PBE0 and HISS are single points at those structures, at 510 eV. DD-PBE0 has 1/ε∞ = 0.309 of exact exchange, by the film's calculated ε∞, and HISS is a double range-separated hybrid. An even number of electrons was relaxed without spin, and then tested for a lower magnetic state in r²SCAN, but not in the hybrids. \"HSE06, relaxed\" is no single point, but has each structure converged again in HSE06. At each charge DFT relaxed starting structures about the site. Where a first round of those gave a form of the wanted sort, with an even number of electrons, a learned potential proposed more. The lowest form of that sort was taken, which needn't be the lowest in the cell. Where hops were searched, it then settled, step by step, into any lower minimum that it reaches with its charge kept, either over less than 0.2 eV or, if that minimum is no hop away, by a way no higher than its lowest hop. The film wasn't annealed about it. Only the ion F⁻ was searched, between the film's atoms or in the place of an O that it pushes out. The first starts lay within about 3.5 Å of the chosen O, and were followed wherever they relaxed to. A formation energy has the Fermi level at the same method's conduction edge, counts F from ½F₂ at rest, and has Kumagai and Oba's correction for a charge's images. The edges are from a 2×2×2 mesh through Γ. Electrons that spread over more than a quarter of the atoms are the band's, and give no value. Atoms' charges and spins, lengths and harmonic wavenumbers are r²SCAN's, the last with all but the defect's own atoms held. A free energy adds the ideal gases, those atoms' modes and an O₂'s spin states, less the chosen O's three modes for each O of the film that those atoms include or replace, and no other change in the film's vibrations or edges. To see whether the glass itself had relaxed, each of r²SCAN's forms was undone and relaxed, which can miss a gain. A form one hop away wasn't, and may include one. It's the end of a hop that was recorded, and others may end lower. In, Ga and Zn count as bonded to O, F or N within 2.65, 2.35 and 2.5 Å, and to Cl within 0.35 more. Two anions are bonded within 2.1 Å, or 2.3 with Cl. A metal's count of O leaves out an added O₂. Its bond to O is broken or made if it passes that length by 0.15 Å on both sides. Coordinates are in Å from the middle of the defect's anions, or from the O that has most of a lone hole, as are a form's distances to the chosen site and to other forms. The film's change leaves out any atom that is added or taken out, with its bonds.", "film's_making": "The film is modelled by 8 cubic, periodic and stoichiometric cells of 174 atoms, with no surface and no hydrogen of their own. A learned potential cooled each from a melt, at 10 K/ps from 1,900 to 700 K, at no pressure. r²SCAN relaxed the cells to zero pressure, though a cube keeps a shear stress of about 1 GPa, and aged them: it put a vacancy (neutral, and +2) or a proton at each O, or a hydride beside each metal atom, relaxed, undid that and relaxed again, and kept any form that was over 0.04 eV lower with no O–O or metal–metal bond. A wider search can still find lower ones. A sputtered or ALD film isn't made so, and its structure may differ.", "known_errors": "At 30 sites of ten such defects in three compositions, r²SCAN's search was repeated with up to twice the starts and other random shakes. Of their 55 forms, 51 kept their energy within 0.05 eV. The other four differed by 0.3 to 0.5 eV (20 to 35% of r²SCAN's mean gap), two each way, so a search can miss a lower form. In cells four times as large, relaxed again in r²SCAN at the lower cutoff and with no new search, 55 formation energies moved by 0.13 eV, and 39 levels by 0.12 (root mean squares; both about 9% of that gap). Those of charged added O, of two holes and of two trapped electrons moved by up to 0.5. At the same structures, 16 r²SCAN levels differed in VASP by 0.04 eV, and 47 formation energies by 0.08 (root mean squares; 3 and 6% of that gap).", "lab_check": "No energy or level of this defect in an amorphous film was compared with a measurement, so those and their trends with composition are unchecked. In crystals, the enthalpies of making ZnF₂ and GaF₃ from their metals' oxides and F₂, with O₂ given off, were compared with measured ones, at 298 K and with r²SCAN's harmonic modes. HSE06's were 2.5% off (0.05 eV for each F; a root mean square), within our bar of 0.2 eV, r²SCAN's and DD-PBE0's 3%, and HISS's 6%. HSE06's gap of amorphous InGaZnO₄ is 21% under measured ones, and DD-PBE0's and HISS's are 8 to 9% over.", "cell": {"atoms": "Ga60 Zn12 O102", "side_Å": 12.83, "film's_density_g/cm³": 5.2}, "site": "cell 5, site 72, an O that was chosen at random, apart from its cell's others", "cell's_gap_eV": {"r²SCAN": 2.24, "HSE06": 3.39, "DD-PBE0": 4.71, "HISS": 4.43, "HSE06, relaxed": 3.41}, "calculated_static_permittivity_in_the_correction": 11.0, "charges": [{"charge": "−1", "starting_structures": "45", "it_is": "a fluoride ion", "its_anions": [{"atom": "F", "its_metals_(and_how_many_O_each_has)": "Ga at 2.09 Å (4 O), Ga at 2.10 Å (4 O), Ga at 2.23 Å (4 O), Ga at 2.30 Å (5 O)", "Bader_charge_e": -0.82}], "from_the_chosen_site_Å": 4.84, "film's_change": {"furthest_move": "O by 0.51 Å", "move_over_0.5_Å": "1 O", "bonds_broken": "2 Zn–O", "bonds_made": "1 Ga–O"}, "atoms_within_3.5_Å_xyz": "F 0.00 0.00 0.00; Ga 0.48 -1.38 1.49; Ga 0.33 0.94 -1.84; Ga 1.40 1.47 0.92; Ga -1.53 -1.48 -0.86; O -1.24 -1.79 1.01; O 1.86 1.35 -0.87; O -0.73 -0.51 -2.37; O 1.35 0.10 2.18; O -0.16 2.49 1.08; O 1.82 -2.05 0.38; O -2.73 -0.05 -0.57; O -0.99 2.20 -1.56; Zn -1.73 1.69 1.73; O -0.42 -3.02 -1.25", "its_own_atoms'_wavenumbers_cm⁻¹": [402, 315, 207], "formation_energy_eV": {"r²SCAN": -3.53, "HSE06": -3.53, "DD-PBE0": -4.14, "HISS": -4.14, "HSE06, relaxed": -3.53}, "of_which_the_images'_correction_in_r²SCAN_eV": 0.11, "to_add_for_a_free_energy_eV": {"against": "1 bar of F₂", "100 °C": 0.33, "250 °C": 0.46}}], "note_on_the_runs": "A run of rough relaxations has up to four, with the time of all and the steps of the longest.", "run_times": ["rough r²SCAN relaxations of a search, in our DFT code, 14 runs (174 to 175 atoms): 95 to 1,686 s each on 4 vCPUs (AMD EPYC, Intel Xeon).", "relaxations with a learned potential, and not DFT (175 atoms): 9 s on one shared H100.", "r²SCAN relaxation and single point, in our DFT code, 3 runs (174 to 175 atoms): 148 to 367 s each on 8 vCPUs (AMD EPYC, Intel Xeon).", "single points in HSE06, DD-PBE0, HISS, with the search for lower states, in our DFT code, 2 runs (174 to 175 atoms): 39 to 41 s each on one H100.", "HSE06 relaxation and single point, in our DFT code, 2 runs (174 to 175 atoms): 21 to 24 s each on one H100.", "r²SCAN force constants by finite differences, in our DFT code, 2 runs (174 to 175 atoms): 248 to 472 s each on 8 vCPUs (AMD EPYC, Intel Xeon).", "the molecule F₂ in each method, with its modes, in our DFT code (2 atoms): 155 s on 8 vCPUs (AMD EPYC).", "single points in r²SCAN, HSE06, DD-PBE0, HISS, with the search for lower states, in our DFT code (174 atoms): 126 s on one H100.", "single points in HSE06, with the search for lower states, in our DFT code (174 atoms): 47 s on one H100."]}